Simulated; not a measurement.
{"formula": "ZnC4N2S4O8F12", "space_group": "P2_1/c", "property": "lattice thermal conductivity", "of": {"temperature_K": 600}, "method": {"name": "the phonons' Boltzmann equation with three-phonon, four-phonon and isotope scattering, and wave-like tunnelling between branches, on forces from r²SCAN+rVV10", "program": "The DFT code, phono3py 4.13 and FourPhonon 1.3, with our own scripts for the force constants", "known_error": "In our tests near 300 K, some in PBEsol, crystals that were too anharmonic for this method or had imaginary modes came out at 0.3 to 4 times the measured value."}, "notes": ["An element's sites are numbered in the order in which the structure lists them.", "Wavevectors q are in the reciprocal axes of the conventional cell.", "The remaining notes are on the crystal's structure and ground state.", "The gap in r²SCAN+rVV10 is typically 20 to 30% too narrow, by our tests."], "caution": "Some of these results are doubtful; see the notes after them.", "values": {"conductivity_W_per_m_K": null}, "structure": {"cell": {"a": 11.306, "b": 5.009, "c": 15.969, "beta": 122.28}, "sites": [["Zn", "2a", 0, 0, 0], ["C", "4e", 0.1792, 0.0479, 0.7772], ["C", "4e", 0.3976, 0.0951, 0.5561], ["N", "4e", 0.2795, 0.0868, 0.6619], ["S", "4e", 0.14, 0.4973, 0.1494], ["S", "4e", 0.3096, 0.1989, 0.1033], ["O", "4e", 0.0182, 0.1706, 0.5862], ["O", "4e", 0.1128, 0.7176, 0.6326], ["O", "4e", 0.1817, 0.11, 0.0121], ["O", "4e", 0.4078, 0.0014, 0.1656], ["F", "4e", 0.0693, -0.0273, 0.7805], ["F", "4e", 0.2065, 0.1966, 0.3017], ["F", "4e", 0.2888, 0.6, 0.3386], ["F", "4e", 0.312, 0.595, 0.9967], ["F", "4e", 0.4306, 0.2438, 0.005], ["F", "4e", 0.5126, 0.511, 0.1306]], "relaxed_in": "r²SCAN+rVV10", "starting_structure": "a measured one from the Crystallography Open Database"}, "ground_state": {"method": "r²SCAN+rVV10", "program": "dft", "energy_above_hull_meV_per_atom": 233, "magnetic_order": "none"}, "notes_on_the_results": {"notes": ["The conductivity isn't settled, since the calculation gives its phonons a mean width of 35.1% of their frequencies, counting none as over 100%, which is too wide for the method, whose limit is 8%. That width may be the method's error, since the crystal has stiff bonds, with phonons up to 1379 cm⁻¹, and where such bonds swing, as in a molecular ion, this method can overstate four-phonon scattering. Without four-phonon scattering, whose calculated rates are unsure once they are so high, the mean width would be 7.3%. The fitted force constants give no imaginary phonon.", "Much of the heat would pass by tunnelling between modes, which this method overestimates in a crystal of weakly bound layers, chains or molecules. The solution itself came to 1.54 W/(m K), as a mean over directions. That and the figures below may be far off, and count as no values. In our tests, crystals that were too anharmonic mostly came out at 0.4 to 0.9 times their measured conductivities, but CuI at 4 times. The force constants were fitted to the forces in 70 randomly displaced supercells, with Born charges found by perturbation theory with r²SCAN.", "By direction, the solution came to 1.54 W/(m K) along a, 1.75 along b and 1.09 along c, and its principal values are 1.08, 1.75 and 1.80. The lowest lies 4° from c. The lowest isn't settled, since much of it is tunnelling between modes, which this method overestimates across weakly bound layers or chains. The middle principal value, 1.75, may be too high, since 98% of it is tunnelling between modes, which this method overestimates across weakly bound chains or molecules.", "The heat capacity is 2.81 MJ/(m³ K). In displacements as large as classical thermal motion's, the cubic forces are 18% of the harmonic ones. The strongest bonds set that figure, which says little of a loosely held atom. Over all the modes, most of which carry little heat, the phonons' widths are on average 35.1% of their frequencies, and would be 7.3% without four-phonon scattering. Four-phonon collisions make 58% of the scattering of those that carry the heat.", "Half of the heat is carried by phonons below 286 cm⁻¹, and nine tenths below 1097, in a spectrum that reaches 1379 and whose widest gap runs from 806 to 1021. Half is carried by free paths of over 0.15 nm, in modes that hold 2.6% of the heat capacity. Half is carried by phonons that are faster than 1.0 km/s, and half by those that live longer than 0.20 ps. These medians follow whichever modes still carry the heat, so more scattering can raise them.", "By frequency, in steps of 200 cm⁻¹ from zero, the shares of the heat are 45, 14, 18, 8, 0, 7 and 8%. By branch, counted from the lowest at each wavevector, the first 6 carry 4, 10, 5, 3, 7 and 1%, and the other 180 together 69%.", "These are the 8 modes with the largest shares of the heat on this mesh of 63 wavevectors, each with its number of equivalent wavevectors, its frequency, speed and lifetime, and their joint share: branch 2 at q = (0, 0, 1/3), ×2, 14 cm⁻¹, 1.6 km/s, 1.4 ps, 5.0%; branch 125 at q = (0, 0, 1/3), ×2, 595 cm⁻¹, 4.2 km/s, 0.26 ps, 3.5%; branch 5 at q = (0, 1/7, 0), ×2, 33 cm⁻¹, 2.6 km/s, 0.28 ps, 3.0%; branch 126 at q = (1/3, 0, −1/3), ×2, 605 cm⁻¹, 2.8 km/s, 0.39 ps, 2.4%; branch 3 at q = (1/3, 0, −1/3), ×2, 24 cm⁻¹, 1.3 km/s, 0.61 ps, 1.7%; branch 125 at q = (1/3, 1/7, −1/3), ×4, 594 cm⁻¹, 2.4 km/s, 0.19 ps, 1.6%; branch 2 at q = (0, 1/7, 0), ×2, 20 cm⁻¹, 1.9 km/s, 0.24 ps, 1.3%; branch 126 at q = (1/3, 1/7, −2/3), ×4, 604 cm⁻¹, 1.7 km/s, 0.32 ps, 1.3%. The modes nearest Γ also stand for the longer waves that the mesh misses, so their shares, and those of the lowest frequencies, depend on the mesh. The four-phonon rates are sampled at random, so the lifetime and share of a mode that is scattered mostly that way can be far off.", "It would be 6% higher without four-phonon scattering, the same with one isotope of each element, and the same by relaxation times. Tunnelling between modes gives 99% of it, or 1.5 W/(m K), which is left out of the shares of the heat above. In grains of 100 nm, whose walls scatter every phonon, it is 1.54 W/(m K), or 100% as much. That includes 1.5 W/(m K) of tunnelling, which was calculated again with the walls' scattering added to the modes' widths. Of the heat in those grains, tunnelling aside, half is carried below 286 cm⁻¹ and nine tenths below 1097, and the lowest three branches carry 19%. Tunnelling isn't calculated again for the mean values without four-phonon scattering and with one isotope of each element, but is held at 1.5 W/(m K).", "By the fitted force constants, the lowest optical mode at Γ is 27 cm⁻¹, with 33% of its kinetic energy on F, 24% on O, 19% on Zn and 17% on S; and the lowest mode of the waves that double the cell, at q = (1/2, 0, 0), is 13 cm⁻¹, moving the atoms mostly along b, with 26% of its kinetic energy on O, 25% on S (13% on S1 and 12% on S2), 22% on F and 13% on Zn. Under 40 cm⁻¹ the fit can be off by tens of cm⁻¹, and can hide a weak instability. A mode can be low because its atoms are heavy, so these shares needn't show which atom is held most loosely.", "At 600 K its phonons are strongly damped. Heat then also shifts their frequencies, which is left out, and can change the value by a third or more. The widths and the four-phonon share may be too high, and the conductivity too low, since the crystal has stiff bonds, with phonons up to 1379 cm⁻¹, and where such bonds swing, as in a molecular ion, this method can overstate four-phonon scattering.", "In its harmonic spectrum, by frozen waves, a mode at Γ or on the zone's boundary is too soft, beside the calculation's noise, to be sure of its frequency or that it's real.", "The remaining notes are on the crystal's structure and ground state.", "The crystal's relaxation moved far from the starting structure.", "Its volume ends 8% smaller than in the measured structure from which it began. The calculation leaves out thermal and zero-point expansion."]}, "run_times": {"this_property": ["Drawing of randomly displaced supercells: 9 s on 4 vCPUs (AMD EPYC).", "r²SCAN+rVV10 single point, 74 runs: from 8 s (186 atoms, 1 k-point) to 88 s (248 atoms, 3 k-points) on 16 vCPUs, summing to 37 min.", "r²SCAN DFPT permittivity and Born charges with their ground state (62 atoms, 16 k-points, further k-points of its own for the field's response): 27 s on 16 vCPUs (AMD EPYC).", "phono3py and FourPhonon, phonon Boltzmann transport with three-phonon scattering and randomly sampled four-phonon processes, after a fit of force constants to given forces (62 atoms, 63 three-phonon q-points): 29 min on 32 vCPUs (Intel Xeon).", "Together these used 25 vCPU-hours."]}}